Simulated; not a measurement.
{"formula": "GdPdSbO6", "space_group": "P312", "property": "Mössbauer parameters", "of": {"nucleus": "121Sb"}, "method": {"name": "r²SCAN", "program": "dft", "known_error": "In our tests its isomer shifts missed 16 measured ones by 0.5 mm/s on average, and its quadrupole couplings missed 83 measured ones of various elements, three of them Sb's, by 10% in the median."}, "notes": ["The parameters are for atoms at rest. Velocities are for the γ ray of 37.13 keV. The coupling is eQVzz, for the ground level's tabulated quadrupole moment Q of −543 mb (Stone, IAEA, INDC(NDS)-0833, 2021).", "The hyperfine field rests on the calculated magnetic order, leaves out its orbital and dipolar parts, and isn't given as a value. At Sb in Pd₂MnSb it was 15% too large (Phys. Rev. C 13, OSTI 7362589).", "The isomer shift is against InSb, from the density at the nucleus by a straight line that is fitted to the measured shifts of 16 sites. In our tests that line put InSb itself at +0.47 mm/s, and not at zero. How well it ranks similar crystals hasn't been tested.", "Spin–orbit coupling is left out, which can move the gradients at and beside Gd and Sb. In our tests it moved some heavy elements' by next to nothing, and Bi's in Bi₂Se₃ by over half.", "The gradients are those of the magnetic state, whose order, uneven filling of the orbitals or slight distortion can give a site a gradient or an asymmetry that the structure's symmetry forbids.", "The remaining notes are on the crystal's structure and ground state.", "The gap in r²SCAN is typically 20 to 30% too narrow, by our tests.", "r²SCAN can choose the wrong magnetic order, or give one to a crystal that really has none."], "caution": "The crystal's structure or ground state is in some doubt; see the notes after the results.", "structure": {"cell": {"a": 5.199, "c": 4.969}, "sites": [["Gd", "1a", 0, 0, 0], ["Pd", "1d", "1/3", "2/3", 0.5], ["Sb", "1f", "2/3", "1/3", 0.5], ["O", "6l", 0.3607, 0.0015, 0.28]], "relaxed_in": "r²SCAN", "starting_structure": "a guess, made by putting other elements into another crystal's structure, and relaxing or resizing it with learned potentials"}, "values": {"sites": {"Sb": {"isomer_shift_mm_per_s": 7.44, "quadrupole_coupling_mm_per_s": -2.23, "Vzz_1e21_V_per_m2": 5.09, "asymmetry": 0, "Vzz_axis": "along c", "contact_hyperfine_field_T": null}}}, "ground_state": {"method": "r²SCAN", "program": "dft", "energy_above_hull_meV_per_atom": 0, "magnetic_order": "ferromagnetic", "kind_of_order_is_decided_in_this_method": false}, "notes_on_the_results": {"notes": ["At Sb the calculation gives a contact hyperfine field of +1.8 T, counted as positive along the crystal's net spin moment.", "By Löwdin's projections, Sb's valence shell holds 1.01 s and 1.77 p electrons, of which the p orbital along the axis of Vzz holds 0.57 electrons, and the two across it 0.60 each on average. These counts move charge from anions to cations, so they compare only between sites with like neighbours, and to about 0.03 electron. In our tests an imbalance of under 0.2 electron followed the gradient poorly. In a few test crystals an s electron was worth about −19 mm/s of shift, and a p electron +1.", "The remaining notes are on the crystal's structure and ground state.", "The magnetic order is undecided, since the lowest states are too close to rank with confidence."]}, "run_times": {"this_property": ["r²SCAN single point with electric field gradients (9 atoms, 384 k-points, spin-polarised): 3.3 min on 4 vCPUs (Intel Xeon).", "r²SCAN single point (9 atoms, 384 k-points, spin-polarised): 3.9 min on 4 vCPUs (Intel Xeon).", "Together these used 29 vCPU-minutes."]}}